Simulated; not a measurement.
{"film": "amorphous InGaZnO₄ of low density (5.53 g/cm³)", "defect": "one H in an oxygen vacancy", "method": "Plane-wave PAW DFT in VASP 6.6.1, with the potentials In_d, Ga_d_GW, Zn, O and H, at 450 eV, in a periodic amorphous cell of about 72 metal atoms, made self-consistent at the one k-point (¼, ¼, ¼). Each run begins with a rough one in PBEsol, which in a charged cell gives a BRMIX warning, as it starts from neutral atoms. Every run is a single point at a structure that r²SCAN relaxed in our DFT code, in a cell that a learned potential had quenched. A defect's structure is a minimum from a search about one site. It needn't be the lowest there, nor its charge the stable one. The cell has one defect for about 100 O, and a uniform background cancels any charge. Its O are matched to the perfect film's by the least movement, which also names any vacant site, and a distance from the defect is from the nearest of that site and its H. r²SCAN and LAK are meta-GGAs, and HSE06 is a screened hybrid. A quadrupole coupling, as NMR sees it, is C_Q = eQV_zz/h, where V_zz is the largest principal value in size of the electric field gradient at the nucleus, with the atoms at rest and no spin. η is that tensor's asymmetry, from 0 to 1, and near 1 the sign of C_Q means little. Q is 2.85783 for ²H, −25.58 for ¹⁷O, 772 for ¹¹⁵In, 107 for ⁷¹Ga and 122 for ⁶⁷Zn, in mb (Pyykkö, Mol. Phys. 116, 1328, 2018), the last good to 8%. The cores are frozen, so their polarisation is left out. The atoms described are any H, any hydroxyl's O, the nearest metal to any H on metal and, where electrons are trapped, the nearby metal or pair of metals whose spheres gain most s electrons in r²SCAN. Beside an H, those must also match the metals that hold the electrons in our DFT code. If that leaves no O or no metal, the most changed one is added, which is that within 4 Å whose 1s level the defect moves most, up or down. In, Ga and Zn count as bonded to O within 2.65, 2.35 and 2.5 Å, and to H within 2.45, 2.2 and 2.25, and H to O within 1.3.", "film's_making": "The film is modelled by 8 cubic, periodic and stoichiometric cells of 168 atoms, with no surface and no hydrogen of their own. A learned potential cooled each from a melt, at 10 K/ps from 1,900 to 700 K, in a swollen box that it then released, which left it less dense, with wider voids. r²SCAN relaxed the cells to zero pressure, though a cube keeps a shear stress of about 1 GPa, and aged them: it put a vacancy (neutral, and +2) or a proton at each O, or a hydride beside each metal atom, relaxed, undid that and relaxed again, and kept any form that was over 0.04 eV lower with no O–O or metal–metal bond. A wider search can still find lower ones. A sputtered or ALD film isn't made so, and its structure may differ.", "known_errors": "Against PySCF's r²SCAN with all electrons in 11 small molecules, the gradients at In, Ga and Zn were on average 10 to 12% too small with the usual potentials, and 2 to 4% with semicore ones, which free the next s and p shells. With either they were about 4% too small at O, and 3% too large at H. In four cells of amorphous InGaZnO₄, semicore potentials raised In's by 10%, Ga's by 9% and Zn's by 4%. No value here is corrected for that. In five defects' cells with the usual potentials, a cutoff of 600 eV or four k-points moved an element's in r²SCAN by under 1% on average. No larger cell was tried, and no second code has repeated a film.", "lab_check": "Against seven measured couplings of Zn, Ga and O in crystalline oxides and hydroxides, r²SCAN's median miss was 20%, which misses our bar of 15%, LAK's 20% and HSE06's 18%. r²SCAN's were 20 to 26% too small at three Ga, 43% at the one Zn, and up to 17% too large at three O. With semicore potentials, which we tried afterwards, its median miss was 18%. We found none at In or H, or in a film.", "series": "Quadrupole couplings: single H atoms in oxygen vacancies in amorphous InGaZnO₄ of low density (5.53 g/cm³)", "cell": {"name": "cell 1, site 145", "atoms_with_no_defect": "In24 Ga24 Zn24 O96", "side_Å": 13.11, "film's_density_g/cm³": 5.53}, "charge": "−1", "hydrogen_is": "H on metal", "metals_about_the_vacant_site_in_the_perfect_film": "In3Ga", "atoms_within_4_Å_of_the_defect_or_described_below,_by_their_numbers_in_this_cell,_xyz_in_Å": "the vacant site: 0.71 -0.75 0.01; H 167: 0.00 0.00 0.00; Ga 28: -0.71 -0.69 -1.37; In 13: 1.20 1.44 -0.66; In 3: 0.32 -2.74 0.95; O 99: 2.33 0.73 0.98; O 91: -1.26 -2.09 -0.21; O 147: -0.23 1.07 -2.26; In 8: 3.07 -1.92 0.36; O 162: 0.34 -1.71 -2.58; O 106: -0.56 2.76 -0.02; O 121: 2.48 0.26 -2.00; O 84: 0.03 -1.43 2.73; In 18: 1.43 0.16 2.75; In 22: -1.60 1.98 1.72; O 101: -2.37 -0.47 -2.15; O 105: -2.80 0.20 1.69; O 158: 0.09 1.69 2.83; Zn 48: 2.32 -1.55 -2.80; Zn 51: -2.83 -1.62 0.73; O 90: 3.40 -2.75 -1.63; Zn 68: -1.55 2.85 -1.91; O 163: 3.01 -1.32 3.10; Zn 64: 1.17 0.90 -3.67; O 95: 4.69 -0.56 0.08", "about_this_form": ["Its H is bonded as at charge +1, and metals nearby trap the two further electrons. Except in Ga-rich films with no In, such forms nearly always lie over their site's form at +1 in HSE06, even with the Fermi level at the conduction edge."], "nuclei": [{"nucleus": "²H of atom 167", "is": "an H on metal", "neighbours_(and_how_many_O_each_metal_has)": "Ga at 1.69 Å (4 O), In at 1.99 Å (5 O); nearest O at 2.45 and 2.51 Å", "C_Q_MHz": {"r²SCAN": 0.042, "LAK": 0.044, "HSE06": 0.044}, "η": {"r²SCAN": 0.74, "LAK": 0.74, "HSE06": 0.72}}, {"nucleus": "¹⁷O of atom 163", "is": "the most changed O within 4 Å", "neighbours_(and_how_many_O_each_metal_has)": "Ga at 1.87 Å (4 O), Zn at 2.01 Å (4 O), In at 2.20 Å (5 O)", "from_the_defect_Å": 3.89, "in_the_perfect_film": "Ga at 1.84 Å (4 O), Zn at 1.94 Å (4 O), In at 2.16 Å (5 O)", "moved_from_there_Å": 0.14, "in_the_perfect_film_in_r²SCAN": {"C_Q_MHz": 4.56, "η": 0.13}, "C_Q_MHz": {"r²SCAN": 3.92, "LAK": 3.69, "HSE06": 4.11}, "η": {"r²SCAN": 0.15, "LAK": 0.12, "HSE06": 0.14}}, {"nucleus": "⁷¹Ga of atom 28", "is": "the nearest metal to an H on metal", "neighbours": "O at 1.85, 1.89, 1.91 and 2.03 Å; H at 1.69 Å; nearest metal In at 2.95 Å", "from_the_defect_Å": 1.69, "in_the_perfect_film": "O at 1.87, 1.89, 1.90, 1.94 and 2.06 Å; nearest metal In at 3.04 Å", "moved_from_there_Å": 0.28, "in_the_perfect_film_in_r²SCAN": {"C_Q_MHz": 16.7, "η": 0.94}, "C_Q_MHz": {"r²SCAN": 13.7, "LAK": 13.7, "HSE06": 14.0}, "η": {"r²SCAN": 0.5, "LAK": 0.49, "HSE06": 0.48}}, {"nucleus": "¹¹⁵In of atom 3", "is": "a metal with a share of the trapped electrons", "neighbours": "O at 2.07, 2.19 and 2.23 Å; nearest metal In at 2.93 Å", "from_the_defect_Å": 2.23, "in_the_perfect_film": "O at 2.06, 2.07, 2.15, 2.19 and 2.32 Å; nearest metal Ga at 3.13 Å", "moved_from_there_Å": 0.24, "s_electrons_gained_in_r²SCAN": 0.17, "in_the_perfect_film_in_r²SCAN": {"C_Q_MHz": -300, "η": 0.26}, "C_Q_MHz": {"r²SCAN": -383, "LAK": -386, "HSE06": -402}, "η": {"r²SCAN": 0.37, "LAK": 0.36, "HSE06": 0.37}}, {"nucleus": "¹¹⁵In of atom 8", "is": "a metal with a share of the trapped electrons", "neighbours": "O at 2.05, 2.14 and 2.18 Å; nearest metal In at 2.93 Å", "from_the_defect_Å": 2.65, "in_the_perfect_film": "O at 2.13, 2.15, 2.17, 2.25, 2.29 and 2.46 Å; nearest metal Zn at 3.02 Å", "moved_from_there_Å": 0.71, "s_electrons_gained_in_r²SCAN": 0.1, "in_the_perfect_film_in_r²SCAN": {"C_Q_MHz": -169, "η": 0.62}, "C_Q_MHz": {"r²SCAN": 183, "LAK": 188, "HSE06": 195}, "η": {"r²SCAN": 0.65, "LAK": 0.71, "HSE06": 0.65}}], "other_atoms_within_4_Å": {"columns": "the atom (and its neighbours), its distance from the defect in Å, C_Q in MHz in the perfect film in r²SCAN, the same here in r²SCAN, LAK and HSE06, and η here in r²SCAN", "rows": ["In 13 (5 O and 1 H, was 6 O) 1.99 196 104 105 110 0.47", "O 99 (In2Zn, was In3Zn) 2.39 2.55 3.11 2.81 3.40 0.89", "O 91 (InGaZn) 2.40 3.29 3.78 3.45 3.96 0.33", "O 147 (In2GaZn2, was InGaZn2) 2.51 -0.84 -0.88 -0.78 -0.95 0.60", "O 162 (Ga2Zn) 2.80 4.62 4.91 4.55 5.09 0.62", "O 106 (In3Zn) 2.82 -1.29 1.62 1.58 1.66 0.81", "O 121 (InZn3, was In2Zn2) 2.86 -1.98 3.38 3.22 3.54 0.29", "O 84 (In3Zn) 2.88 -1.72 1.46 1.33 1.58 0.67", "In 18 (5 O) 2.97 228 162 161 171 0.87", "In 22 (5 O) 3.07 -283 -294 -292 -311 0.89", "O 101 (InGaZn) 3.23 4.01 4.12 3.83 4.29 0.26", "O 105 (In2GaZn) 3.28 2.92 3.09 2.80 3.28 0.55", "O 158 (In2Zn) 3.30 4.60 4.44 4.10 4.67 0.73", "Zn 48 (4 O) 3.33 -21.8 16.5 16.8 16.8 0.77", "Zn 51 (4 O) 3.34 -14.0 16.5 16.9 17.0 0.87", "O 90 (InGaZn) 3.73 5.53 5.31 -4.97 5.50 0.98", "Zn 68 (5 O) 3.76 15.8 -13.3 -13.6 -13.9 0.94", "Zn 64 (5 O, was 4 O) 3.95 -23.6 24.1 24.5 24.5 0.92", "O 95 (In2Zn2) 3.98 -3.99 -3.47 -3.25 -3.71 0.14"]}, "run_times": ["r²SCAN ground state, with core levels and field gradients, in VASP, 2 runs (168 atoms): 419 to 1,008 s each on 16 vCPUs (AMD EPYC).", "LAK ground state, with core levels and field gradients, in VASP (168 atoms): 666 s on 16 vCPUs (AMD EPYC).", "HSE06 ground state, with core levels and field gradients, in VASP (168 atoms): 3,236 s on 16 vCPUs (Intel Xeon)."]}